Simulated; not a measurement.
{"formula": "ZnMn3F8", "space_group": "C222", "property": "effective masses", "method": {"name": "r²SCAN+U without spin–orbit coupling or phonons, as the bare bands' conductivity masses, averaged over each edge's carriers at 300 K", "program": "The DFT code and BoltzTraP2 26.3.1"}, "notes": ["A carrier's mass is the harmonic mean over directions.", "The distance to the next band is the least at one k-point, among the states within 0.1 eV of the edge.", "The masses are averaged over magnetic domains.", "A density-of-states mass is that of one band with both spins which would hold as many carriers.", "The moments are held in their order, which a real crystal may have lost at 300 K. Another order, even of nearly the same energy, can halve or double a heavy mass.", "Values are capped at 50 mₑ. A heavier mass is only rough, and the interpolation's noise can make it far too light.", "These masses can depend strongly on the U, and with the same U two codes differed by a quarter in one of our tests. Real carriers in such a crystal may hop as small polarons, which are left out.", "Coordinates of k are in the reciprocal axes of the conventional cell.", "The remaining notes are on the crystal's structure and ground state.", "In our tests on five chlorides and bromides, the gap in r²SCAN with a U was up to 1.5 eV too narrow. We have tested no fluoride, whose gap may be several eV too narrow.", "r²SCAN+U can choose the wrong magnetic order, or give one to a crystal that really has none."], "caution": "Some of these results are doubtful; see the notes after them.", "structure": {"cell": {"a": 5.61, "b": 9.978, "c": 6.242}, "sites": [["Zn", "2a", 0, 0, 0], ["Mn", "2d", 0, 0, 0.5], ["Mn", "4k", 0.25, 0.25, 0.2466], ["F", "4g", 0, 0.2066, 0], ["F", "4h", 0, 0.2136, 0.5], ["F", "8l", 0.2346, 0.0348, 0.2411]], "relaxed_in": "r²SCAN+U (U = 1.7 eV on Mn)", "starting_structure": "a calculated one from the Alexandria database"}, "values": {"electron_mass_mₑ": 0.57, "electron_masses_by_direction_mₑ": {"along c": 0.55, "along b": 0.56, "along a": 0.61}, "electron_density_of_states_mass_mₑ": 0.36, "effective_density_of_conduction_states_at_300_K_per_cm3": 5.4e+18, "conduction_bottom_at": "Γ", "distance_to_the_next_conduction_band_of_its_spin_eV": 2.17, "distance_to_the_conduction_bottom_of_the_other_spin_eV": 0.22, "hole_mass_mₑ": 38, "hole_masses_by_direction_mₑ": {"along b": 24, "along c": "over 50", "along a": "over 50"}, "hole_density_of_states_mass_mₑ": 20, "effective_density_of_valence_states_at_300_K_per_cm3": 2.2e+21, "valence_top_at": "zone-boundary point k = (0.5, 0.5, 0.5)", "distance_to_the_next_valence_band_of_its_spin_eV": 0.0, "distance_to_the_valence_top_of_the_other_spin_eV": 0.25}, "ground_state": {"method": "r²SCAN+U", "program": "dft", "energy_above_hull_meV_per_atom": 82, "magnetic_order": "ferrimagnetic", "kind_of_order_is_decided_in_this_method": false}, "notes_on_the_results": {"notes": ["Holes, whose edge lies at the zone-boundary point k = (0.5, 0.5, 0.5): 23.7 mₑ along b, 54 along c and 57 along a, with a harmonic mean of 38.3. Their density-of-states mass, that of one band with both spins which would hold as many carriers as all their valleys do, is 19.8 mₑ. At the edge's own wavevector, the next band of its spin lies 0.30 eV lower. Among the states within 0.1 eV of the edge, that vertical distance falls to zero. The other spin's edge lies about 0.25 eV lower.", "The remaining notes are on the crystal's structure and ground state.", "The magnetic order is undecided, since the lowest states are too close to rank with confidence.", "The gap depends on the order: in r²SCAN+U and on the same k-points, another state, with opposed spins and no net moment, has a gap that is 0.13 eV wider."], "on_the_method": {"known_error": "We have no test on magnets or on bands as narrow as its holes', whose masses depend strongly on the functional and the U, and whose real carriers often hop as small polarons."}}, "run_times": {"this_property": ["r²SCAN+U single point with band energies, 6 runs (12 atoms, 240 k-points, spin-polarised): from 17 s (bands at 1 k-point) to 43 s (bands at 320 k-points) on 16 vCPUs (AMD EPYC), summing to 3.2 min.", "BoltzTraP2, band interpolation and Boltzmann transport (12 atoms, 8 bands, 455 irreducible k-points): 7 s on 4 vCPUs (AMD EPYC).", "Together these used 51 vCPU-minutes."]}}